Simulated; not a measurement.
{"material": "amorphous SrZrO₃ on GaN", "family": "amorphous insulators on GaN and silicon carbide", "design": {"channel": "GaN", "host": "Sr", "guest": "Zr", "share": 0.5, "nitrogen": 0}, "what": "one cell of amorphous SrZrO₃", "formula": "Sr20Zr20O60", "method": "Quenched from the melt with the learned potential PET-MAD, which also gave the vibrations, and relaxed with its cell in r²SCAN (our DFT code). The gap with vibrations is from one snapshot, so its difference from the gap at rest is noisy. A gap is at Γ. It passes over one filled level for every 20 anions, and up to as many empty ones that are spread over fewer than ten atoms. The optical permittivity is from r²SCAN in VASP.", "check_against_measurements": {"summary": "Barriers for holes were compared with 18 photoemission values from three groups, mostly of simple oxides on GaN. A change of insulator within one group's values was 0.63 eV off, against 1.03 eV for predicting no change, but among the metal oxides alone it was hardly better than predicting no change. Barriers for electrons failed the same check (1.6 eV off, no better than no change), and oxynitrides, the interface's own dipole and the other properties are unchecked.", "properties": {"barrier for holes": {"bar": "missed, with an error in a change of 0.63 eV, where 0.5 was allowed and predicting no change gives 1.03", "least_change_taken_as_resolved": "0.65 eV"}}, "failed": {"barrier for electrons": "an error in a change of 1.63 eV, against a bar of 0.50 and 1.60 for predicting no change"}}, "known_limit": "Against 12 measured cases on GaN and SiC, ten of this method's conduction edges were within about 0.8 eV, as often high as low. MgO's was about 3 eV too low, and that of an oxide of Al and Ti 1.5 eV too high. So a change in the barrier for electrons between insulators was no better than predicting none.", "caveats": ["By our own rule, a cell is partly crystallised if its cations' strongest Bragg peak is over half a perfect crystal's. Glassy ones have 0.15 to 0.4 of it, and some lie between.", "The hybrid's gaps of these glasses can miss those of real films by about 2 eV either way. Silica's is 9.9 eV against a measured 8.9 (Afanas'ev and Stesmans, 2000), and MgO's barriers on GaN are 2.3 eV for holes and 0.1 for electrons, against a measured 1.2 and 2.8 (Supardan and colleagues, 2019)."], "quench_ps": 13.8, "partly_crystallised": false, "density_g_cm3": 4.684, "optical_permittivity_zz": 3.581, "gap_ev": {"r2scan": 3.876, "hse06": 4.873, "dielectric_dependent_pbe0": 5.87, "dielectric_dependent_pbe0_with_vibrations": 5.452}, "cations": {"Sr": {"anions_around": 6.1, "median_bond_angstrom": 2.549}, "Zr": {"anions_around": 5.65, "median_bond_angstrom": 2.095}}, "largest_force_left_ev_angstrom": 0.039, "structure_from_learned_potential": {"lattice_angstrom": [[11.746, 0.0, 0.0], [0.0, 11.746, 0.0], [0.0, 0.0, 11.746]], "sites_fractional": [["O", 0.0254, 0.7667, 0.1612], ["Zr", 0.6294, 0.9597, 0.6819], ["O", 0.8898, 0.5534, 0.096], ["O", 0.6719, 0.5241, 0.1603], ["Sr", 0.6273, 0.8829, 0.986], ["Zr", 0.3752, 0.6382, 0.5726], ["O", 0.4759, 0.2917, 0.5222], ["Zr", 0.84, 0.0783, 0.4901], ["O", 0.9875, 0.3659, 0.6423], ["O", 0.4502, 0.5663, 0.188], ["Sr", 0.8844, 0.0555, 0.8083], ["O", 0.3366, 0.0354, 0.7187], ["Zr", 0.1721, 0.062, 0.6782], ["O", 0.186, 0.0888, 0.4919], ["O", 0.7472, 0.5051, 0.8926], ["Sr", 0.3843, 0.3393, 0.7044], ["Sr", 0.7422, 0.1892, 0.2112], ["Sr", 0.2998, 0.8348, 0.8219], ["O", 0.2341, 0.5857, 0.5063], ["Sr", 0.7839, 0.3455, 0.698], ["O", 0.407, 0.8593, 0.2745], ["O", 0.6002, 0.7977, 0.6962], ["Zr", 0.7331, 0.6154, 0.0173], ["Sr", 0.5665, 0.7077, 0.2676], ["O", 0.325, 0.7691, 0.0662], ["O", 0.113, 0.4026, 0.1545], ["O", 0.1938, 0.2591, 0.6493], ["O", 0.4052, 0.9781, 0.951], ["O", 0.9463, 0.9516, 0.9767], ["Zr", 0.822, 0.5214, 0.2602], ["Zr", 0.0588, 0.2519, 0.5362], ["O", 0.1217, 0.9152, 0.7286], ["Sr", 0.3076, 0.2438, 0.3893], ["O", 0.9832, 0.5727, 0.2978], ["O", 0.8568, 0.3648, 0.2979], ["O", 0.2917, 0.1919, 0.0303], ["O", 0.179, 0.9687, 0.1872], ["O", 0.5406, 0.0377, 0.5624], ["O", 0.9917, 0.1189, 0.6346], ["Zr", 0.1656, 0.5628, 0.8691], ["Sr", 0.589, 0.6038, 0.7827], ["Sr", 0.5983, 0.465, 0.4863], ["Sr", 0.9156, 0.7742, 0.3318], ["O", 0.7405, 0.6295, 0.3671], ["O", 0.9376, 0.2142, 0.1403], ["O", 0.7346, 0.2071, 0.5545], ["Zr", 0.5761, 0.1705, 0.4542], ["O", 0.1182, 0.6261, 0.7236], ["Sr", 0.1218, 0.7819, 0.5767], ["Zr", 0.1052, 0.0205, 0.3484], ["O", 0.1865, 0.8719, 0.3883], ["O", 0.6346, 0.3027, 0.0634], ["O", 0.5656, 0.6742, 0.9879], ["O", 0.8108, 0.733, 0.9023], ["O", 0.4799, 0.2163, 0.847], ["O", 0.5941, 0.3254, 0.3098], ["O", 0.6162, 0.0685, 0.0734], ["Zr", 0.9283, 0.7954, 0.0211], ["Sr", 0.8711, 0.3566, 0.9909], ["O", 0.4618, 0.5163, 0.6541], ["O", 0.9405, 0.7049, 0.5374], ["O", 0.1439, 0.1716, 0.2644], ["Sr", 0.7471, 0.721, 0.5542], ["O", 0.7578, 0.2284, 0.8629], ["O", 0.6598, 0.0194, 0.8371], ["Zr", 0.0224, 0.2956, 0.2617], ["O", 0.1756, 0.136, 0.8375], ["Sr", 0.0827, 0.099, 0.044], ["Zr", 0.088, 0.3075, 0.7973], ["O", 0.9844, 0.2213, 0.8892], ["Zr", 0.3472, 0.1128, 0.8786], ["O", 0.3372, 0.7944, 0.6183], ["O", 0.2301, 0.3847, 0.8697], ["O", 0.7304, 0.5372, 0.6392], ["Zr", 0.278, 0.3636, 0.0588], ["O", 0.335, 0.6298, 0.8589], ["O", 0.7763, 0.7719, 0.1191], ["Sr", 0.4136, 0.0494, 0.1599], ["O", 0.9611, 0.1847, 0.4079], ["Zr", 0.5348, 0.4033, 0.1649], ["O", 0.7165, 0.0739, 0.3768], ["O", 0.9515, 0.9634, 0.3969], ["O", 0.1218, 0.3581, 0.4132], ["O", 0.1971, 0.655, 0.2454], ["O", 0.4512, 0.1073, 0.3554], ["Zr", 0.0747, 0.5944, 0.1393], ["Sr", 0.038, 0.531, 0.5052], ["Zr", 0.6214, 0.1776, 0.9397], ["Sr", 0.9078, 0.6063, 0.7696], ["O", 0.4284, 0.4316, 0.0116], ["Sr", 0.3778, 0.9417, 0.4723], ["O", 0.0184, 0.4537, 0.8625], ["O", 0.4724, 0.6273, 0.4347], ["O", 0.3645, 0.3457, 0.2105], ["O", 0.7841, 0.9584, 0.6124], ["Zr", 0.3944, 0.6207, 0.0263], ["Sr", 0.3029, 0.5159, 0.3254], ["O", 0.0542, 0.6681, 0.9638], ["Zr", 0.2513, 0.8169, 0.2212], ["O", 0.2285, 0.543, 0.0456]]}, "structure_after_r2scan": {"lattice_angstrom": [[11.285, 0.212, 0.251], [0.212, 11.902, -0.009], [0.251, -0.009, 11.984]], "sites_fractional": [["O", 0.032, 0.7768, 0.1471], ["Zr", 0.6261, 0.9534, 0.6985], ["O", 0.8965, 0.5497, 0.0956], ["O", 0.6747, 0.5352, 0.1582], ["Sr", 0.6101, 0.888, 0.9929], ["Zr", 0.3317, 0.6293, 0.5778], ["O", 0.4839, 0.2782, 0.5224], ["Zr", 0.8562, 0.0678, 0.5073], ["O", 0.9883, 0.3598, 0.6423], ["O", 0.4391, 0.5637, 0.1868], ["Sr", 0.8918, 0.0569, 0.8071], ["O", 0.3524, 0.02, 0.7277], ["Zr", 0.1881, 0.0565, 0.6755], ["O", 0.2023, 0.0852, 0.4925], ["O", 0.747, 0.5176, 0.8936], ["Sr", 0.3919, 0.3282, 0.7038], ["Sr", 0.7281, 0.1804, 0.2168], ["Sr", 0.2918, 0.8213, 0.8096], ["O", 0.1933, 0.5979, 0.4914], ["Sr", 0.7788, 0.342, 0.6938], ["O", 0.4064, 0.8601, 0.2477], ["O", 0.5986, 0.7963, 0.7217], ["Zr", 0.7367, 0.6271, 0.0167], ["Sr", 0.549, 0.6982, 0.2721], ["O", 0.3043, 0.7715, 0.0516], ["O", 0.1244, 0.4081, 0.1711], ["O", 0.2016, 0.2489, 0.6515], ["O", 0.4022, 0.9768, 0.9621], ["O", 0.9518, 0.9614, 0.9734], ["Zr", 0.8208, 0.5276, 0.2622], ["Zr", 0.0704, 0.2482, 0.5383], ["O", 0.1164, 0.9192, 0.7185], ["Sr", 0.3289, 0.2442, 0.3843], ["O", 0.9728, 0.6053, 0.289], ["O", 0.8874, 0.3953, 0.3403], ["O", 0.2855, 0.195, 0.026], ["O", 0.1574, 0.9734, 0.1887], ["O", 0.541, 0.0111, 0.5648], ["O", 0.9912, 0.1169, 0.6299], ["Zr", 0.1788, 0.5595, 0.8629], ["Sr", 0.5665, 0.5947, 0.7875], ["Sr", 0.5833, 0.461, 0.4859], ["Sr", 0.8876, 0.7982, 0.2987], ["O", 0.7356, 0.6416, 0.3648], ["O", 0.9323, 0.2308, 0.1557], ["O", 0.7335, 0.1896, 0.5701], ["Zr", 0.5857, 0.1427, 0.4734], ["O", 0.179, 0.6405, 0.7211], ["Sr", 0.0955, 0.7944, 0.5582], ["Zr", 0.1107, 0.0266, 0.3524], ["O", 0.1956, 0.8756, 0.3794], ["O", 0.6491, 0.3021, 0.0626], ["O", 0.5635, 0.6807, 0.9984], ["O", 0.8141, 0.7427, 0.9041], ["O", 0.4812, 0.2106, 0.8493], ["O", 0.6079, 0.351, 0.3008], ["O", 0.6123, 0.0745, 0.0776], ["Zr", 0.9358, 0.8053, 0.0084], ["Sr", 0.8576, 0.3617, 0.9928], ["O", 0.4371, 0.5104, 0.65], ["O", 0.9263, 0.687, 0.5786], ["O", 0.1658, 0.1732, 0.2671], ["Sr", 0.7289, 0.713, 0.5587], ["O", 0.7601, 0.2297, 0.8581], ["O", 0.6618, 0.0205, 0.8457], ["Zr", 0.033, 0.2962, 0.2705], ["O", 0.1745, 0.1279, 0.8329], ["Sr", 0.0775, 0.1073, 0.0454], ["Zr", 0.0927, 0.3103, 0.7965], ["O", 0.9885, 0.2335, 0.8974], ["Zr", 0.3477, 0.1051, 0.881], ["O", 0.332, 0.792, 0.6033], ["O", 0.2396, 0.3802, 0.864], ["O", 0.7128, 0.5277, 0.635], ["Zr", 0.2848, 0.3639, 0.0586], ["O", 0.3567, 0.6245, 0.8662], ["O", 0.7823, 0.7795, 0.117], ["Sr", 0.4008, 0.061, 0.1625], ["O", 0.9789, 0.1712, 0.4102], ["Zr", 0.5417, 0.4107, 0.1601], ["O", 0.7355, 0.0681, 0.3863], ["O", 0.9627, 0.947, 0.4166], ["O", 0.1323, 0.354, 0.4184], ["O", 0.2003, 0.6576, 0.2325], ["O", 0.4742, 0.0988, 0.3534], ["Zr", 0.0733, 0.6033, 0.1319], ["Sr", 0.0003, 0.5231, 0.4842], ["Zr", 0.6234, 0.1783, 0.9427], ["Sr", 0.9049, 0.6125, 0.7665], ["O", 0.4367, 0.4337, 0.0093], ["Sr", 0.3867, 0.9217, 0.4537], ["O", 0.0263, 0.4645, 0.8454], ["O", 0.445, 0.6161, 0.4368], ["O", 0.375, 0.3372, 0.2025], ["O", 0.7878, 0.9515, 0.6248], ["Zr", 0.3896, 0.6252, 0.0318], ["Sr", 0.2847, 0.5132, 0.3267], ["O", 0.0594, 0.6742, 0.9507], ["Zr", 0.2388, 0.8204, 0.2091], ["O", 0.2234, 0.5377, 0.0348]]}, "run_times": ["r²SCAN and HSE06 on the channel's crystal in our DFT code (4 atoms): 11 s on 16 vCPUs (Intel Xeon).", "melt, quench and vibrations of the glass with PET-MAD, 6 runs (100 atoms): 1,918 to 2,003 s each on 4 vCPUs (AMD EPYC).", "r²SCAN relaxation of the glass in our DFT code, 6 runs (100 atoms): 253 to 902 s each on 16 vCPUs (AMD EPYC, Intel Xeon).", "levels of the glass in our DFT code, once with HSE06 and twice with dielectric-dependent PBE0, 6 runs (100 atoms): 263 to 706 s each on 16 vCPUs (AMD EPYC, Intel Xeon).", "melt and quench of the insulator on the channel with PET-MAD, 10 runs (282 atoms): 787 to 1,663 s each on 16 vCPUs (AMD EPYC, Intel Xeon).", "r²SCAN relaxation of the stack in our DFT code, 10 runs (372 atoms): 418 to 1,068 s each on 16 vCPUs (AMD EPYC, Intel Xeon)."]}